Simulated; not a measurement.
{"formula": "FeNi4", "space_group": "Immm", "property": "plasma frequency and Fermi velocity", "method": {"name": "r²SCAN", "program": "The DFT code and BoltzTraP2 26.3.1", "known_error": "In our tests on 28 metals, its plasma frequencies missed the measured ones by 13% in the median and were mostly too high, most of all in the magnets Fe and FeSn, at 1.7 and 2.6 times the measured."}, "notes": ["BoltzTraP2 interpolated the bands from 591 irreducible k-points. The sums over the Fermi surface are at 300 K, without spin–orbit coupling. The plasma frequency is Drude's, unscreened. All electrons are taken to have one mean free path λ, which isn't calculated. Correlations that make electrons heavier are left out.", "These are the figures of the magnetic order that is given, and can change much with that order.", "The remaining notes are on the crystal's structure and ground state.", "Another structure of this formula, one from Alexandria in space group I4/m, lies 8 meV per atom below the crystal.", "r²SCAN puts the magnetic metals Cr, Fe and Co too low in energy beside many of their compounds, so one that has been made can seem unstable, most of all where that element is among its competing phases.", "r²SCAN can give a metal moments that are too large, or that the real one lacks, and can choose the wrong order."], "values": {"plasma_frequency_eV": 6.52, "rms_fermi_velocity_1e5_m_per_s": 4.21, "resistivity_times_mean_free_path_1e-16_ohm_m2": 7.36, "lowest_plasma_frequency_eV": 6.0, "highest_plasma_frequency_eV": 7.42, "resistivity_times_mean_free_path_along_best_axis_1e-16_ohm_m2": 4.71, "resistivity_times_mean_free_path_along_worst_axis_1e-16_ohm_m2": 11.1, "spin_polarisation_of_current_percent": 62}, "structure": {"cell": {"a": 2.477, "b": 3.497, "c": 12.428}, "sites": [["Fe", "2a", 0, 0, 0], ["Ni", "4i", 0, 0, 0.2015], ["Ni", "4i", 0, 0, 0.3988]], "relaxed_in": "r²SCAN", "starting_structure": "a calculated one from the Alexandria database"}, "ground_state": {"method": "r²SCAN", "program": "dft", "energy_above_hull_meV_per_atom": 52, "magnetic_order": "ferromagnetic"}, "notes_on_the_results": {"notes": ["The plasma frequency is 7.42 eV along a, 6.04 along c and 6.00 along b, with a root mean square of 6.52.", "The resistivity times λ is 4.71 × 10⁻¹⁶ Ω m² along a, 9.52 along b and 11.1 along c, with a harmonic mean of 7.36.", "The mean plasma frequency is 5.87 eV for the majority spin and 2.83 eV for the minority spin, which add in squares. In these sums the two spins have 0.14 and 0.85 states per eV and atom, with root-mean-square velocities of 10.2 and 1.97 × 10⁵ m/s. With one relaxation time, the current's spin polarisation is 62%, in favour of the majority spin."]}, "run_times": {"this_property": ["r²SCAN single point with band energies, 3 runs (5 atoms, 1,620 k-points, spin-polarised): from 14 s (bands at 268 k-points) to 19 s (bands at 591 k-points) on 16 vCPUs (AMD EPYC), summing to 51 s.", "BoltzTraP2, band interpolation and Boltzmann transport, 2 runs (5 atoms, 16 bands): 25 s (591 irreducible k-points) and 28 s (268 irreducible k-points) on 4 vCPUs (AMD EPYC).", "Together these used 17 vCPU-minutes."]}}